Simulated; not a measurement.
{"formula": "Mg2(SO3)(SO4)", "space_group": "P-1", "property": "large polarons", "method": {"name": "r²SCAN, by Fröhlich's model and Feynman's solution of it, from the band masses, the Born charges and the vibrations at Γ", "program": "dft", "known_error": "In our tests on six simple semiconductors and halides, the electrons' coupling lay within 20% of the value that follows from measurements in five (listed by Devreese, arXiv:cond-mat/0004497) and was half of it in CuCl (whose measured phonon we took from memory), and holes, edges of d or f bands and compounds of Pb, Bi or Po weren't tested."}, "notes": ["Masses are in electron masses, at the polar phonons' energy from each band edge, and α is the Fröhlich coupling. The model leaves out short-range forces, which can trap a carrier whatever its α.", "Here k is in the reciprocal vectors of the cell that is given.", "The remaining notes are on the crystal's structure and ground state.", "The gap in r²SCAN is typically 20 to 30% too narrow, by our tests."], "caution": "Some of these results are doubtful; see the notes after them.", "structure": {"cell": {"a": 5.716, "b": 5.806, "c": 9.265, "alpha": 71.92, "beta": 75.38, "gamma": 85.49}, "sites": [["Mg", "2i", 0.0934, 0.225, 0.0274], ["Mg", "2i", 0.2569, 0.1414, 0.4999], ["S", "2i", 0.0055, 0.5496, 0.6894], ["S", "2i", 0.4729, 0.034, 0.8039], ["O", "2i", 0.036, 0.5242, 0.8509], ["O", "2i", 0.0678, 0.8051, 0.5897], ["O", "2i", 0.1693, 0.376, 0.6302], ["O", "2i", 0.2054, 0.9779, 0.902], ["O", "2i", 0.2446, 0.4818, 0.3096], ["O", "2i", 0.3783, 0.1673, 0.1156], ["O", "2i", 0.4742, 0.9777, 0.6498]], "relaxed_in": "r²SCAN", "starting_structure": "a calculated one from the Alexandria database"}, "values": {"electron_frohlich_coupling": 4.24, "electron_polaron_binding_meV": 298, "electron_polaron_mass_m_e": 4.9, "hole_frohlich_coupling": 11.1, "hole_polaron_binding_meV": null, "hole_polaron_mass_m_e": null, "mean_longitudinal_polar_phonon_meV": 65}, "ground_state": {"method": "r²SCAN", "program": "dft", "energy_above_hull_meV_per_atom": 104, "magnetic_order": "none"}, "notes_on_the_results": {"notes": ["ε∞ is 2.45 and ε₀ is 5.57, and 1/ε∞ − 1/ε₀, as a mean over directions, is 0.226. The longitudinal polar modes that screen most lie between 31 and 147 meV. One mean stands for them only roughly.", "Electrons, at Γ: the conductivity mass is 1.3, and α uses ⟨√m⟩² = 1.5. Summed over the polar modes, α is 4.24, and with a mean phonon of 66 meV the length √(ħ/2mω) is 6.2 Å. The polaron is bound by 298 meV, and its mass is 4.9. With the band's anisotropy, the coupling adds to the polaron's mass, to first order, as α = 5.34 would in a round band. By direction and band, the masses run from about 0.70 to 6.5 or more, so one mass stands for them only roughly. The band is no ellipsoid, and by a rough estimate its warping could change the polaron's mass by a tenth to a fifth.", "Holes, at a point near k = (−0.03, 0.53, 0.31): the conductivity mass is 9.1, and α uses ⟨√m⟩² = 9.5, over 2 bands. Summed over the polar modes, α is 11.08, and with a mean phonon of 65 meV the length √(ħ/2mω) is 2.5 Å. The polaron is bound by 1030 meV, and its mass is 2800. With the band's anisotropy, the coupling adds to the polaron's mass, to first order, as α = 14.28 would in a round band. The bands' mixing, which is left out, would make the polaron heavier. By direction and band, the masses run from about 2.5 to 80 or more, so one mass stands for them only roughly. The polaron's binding and mass count as no value, since so strongly coupled a carrier may well trap itself and hop, which a large polaron's model doesn't describe.", "Each band within 0.12 eV of an edge is calculated out to 0.4 Å⁻¹ from it, and interpolated smoothly between the calculated directions. The conductivity mass is from the carriers' mean squared speed in those bands, by Boltzmann's weights. Their kT is set to two fifths of the phonons' energy, so that a parabolic band's current would be carried at that energy.", "For the coupling and the range of masses, a band is taken as a parabola in each direction, which understates α and the polaron's mass where it flattens further out. Where it doesn't reach the phonons' energy, the parabola is fitted where it comes nearest to that, and is rough. In the coupling, a split-off band counts by its Boltzmann factor at 300 K, or is left out if it's over 0.04 eV away and flat in some direction. A polaron's mass is the conductivity mass times the factor that Feynman's whole solution gives for the ellipsoid that best fits its band.", "The lowest vibration at Γ, at 20 cm⁻¹, is too near zero to tell whether the crystal would distort."]}, "run_times": {"this_property": ["r²SCAN DFPT Γ-point phonons, permittivity and Born charges with their ground state (22 atoms, 40 k-points, further k-points of its own for the field's response): 27 s on 16 vCPUs (AMD EPYC).", "r²SCAN single point with band energies, 2 runs (22 atoms, 40 k-points): 7 s (bands at 189 k-points) and 31 s (bands at 393 k-points) on 16 vCPUs.", "r²SCAN single point with band energies (22 atoms, 40 k-points, bands at 1 k-point): 25 s on 4 vCPUs (Intel Xeon).", "Together these used 19 vCPU-minutes."]}}